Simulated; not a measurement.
{"formula": "Ta6WFe", "space_group": "I4/mmm", "property": "relaxed structure and formation energy", "method": {"name": "r²SCAN", "program": "dft", "known_error": "On magnetic metals in our tests, it missed measured formation enthalpies by 0.08 eV per atom and volumes by 2% on average. Its competing phases and elements may have used any of our builds. Put on one zero, their energies agreed within 0.13 meV per atom in nine of ten, but about one magnetic run in fifty ended in another state."}, "notes": ["A learned potential took the relaxation's first steps, and DFT finished it. No distortion of lower symmetry was looked for, except any that an order of spins or orbitals brings, so the crystal may be unstable against one.", "The values with spin–orbit coupling rest on a further run, with no atom moved and the spins started along c. All the others leave it out.", "The hull is built from a list of measured and predicted phases of these elements, in the same method. Most of those were relaxed by a learned potential and then loosely by DFT, which in a few left the potential's cell as it was.", "In our tests the cohesive energies of 22 transition metals missed by 0.4 eV per atom on average, and a compound carries its elements' errors in proportion.", "The states at the Fermi level are averaged over about 0.1 eV.", "A label such as Ta1 counts that element's sites, in the structure's order.", "The formation energy is relative to bcc Ta, bcc W and ferromagnetic bcc Fe.", "Our list of phases has no other structure of this formula, so none was compared.", "r²SCAN puts the magnetic metals Cr, Fe and Co too low in energy beside many of their compounds, so one that has been made can seem unstable, most of all where that element is among its competing phases. In our tests, the formation energies of CoSb, Co₂P, Zr₂Co, HfCo₂, FeGe, FeSi and Cr₃Si lay about 0.1 to 0.2 eV per atom above measured ones, but those of Pt's alloys with Cr or Fe (CrPt₃, FePt, FePt₃ and Fe₃Pt) lay about as far below.", "r²SCAN can give a metal moments that are too large, or that the real one lacks, and can choose the wrong order."], "caution": "Some of these results are doubtful; see the notes after them.", "values": {"formation_energy_eV_per_atom": -0.015, "energy_above_hull_meV_per_atom": 44, "cohesive_energy_eV_per_atom": 7.56, "band_gap_eV": 0.0, "states_at_fermi_level_per_eV_per_atom": 0.71, "unenhanced_sommerfeld_coefficient_mJ_per_K2_per_mol_of_atoms": 1.67, "density_g_per_cm3": 16.3, "volume_Å3_per_atom": 16.88, "magnetic_order": "antiferromagnetic", "kind_of_order_is_decided_in_this_method": false, "net_moment_μB_per_formula_unit": 0.0, "formation_energy_with_spin_orbit_eV_per_atom": -0.016, "band_gap_with_spin_orbit_eV": 0.0, "states_at_fermi_level_with_spin_orbit_per_eV_per_atom": 0.73, "dimensions_of_bonding": 3, "is_polar": false, "nearest_neighbours_Å": {"Ta–Fe": 2.75, "Ta–W": 2.75, "Ta–Ta": 2.84}, "neighbours": {"Ta1": "12 Ta (4 at 2.84, 4 at 2.86 and 4 at 3.20 Å) and 1 W at 3.29 Å", "Ta2": "2 W at 2.75 Å, 2 Fe at 2.75 Å and 10 Ta at 2.84 to 3.48 Å", "W": "10 Ta (8 at 2.75 and 2 at 3.29 Å) and 4 Fe at 3.20 Å", "Fe": "8 Ta at 2.75 Å and 4 W at 3.20 Å"}, "lowest_mixture_of_other_formulas": [{"formula": "Ta3W", "space_group": "Immm", "share_of_atoms": 0.5, "formation_energy_eV_per_atom": -0.064, "structure_is_from": "Alexandria"}, {"formula": "Ta7Fe6", "space_group": "R-3m", "share_of_atoms": 0.271, "formation_energy_eV_per_atom": -0.089, "structure_is_from": "the Materials Project"}, {"formula": "Ta", "space_group": "P-42_1m", "share_of_atoms": 0.229, "formation_energy_eV_per_atom": -0.01, "lies_below_the_elements_reference": true, "structure_is_from": "the Materials Project"}], "energy_above_that_mixture_meV_per_atom": 44}, "structure": {"cell": {"a": 4.521, "c": 13.215}, "sites": [["Ta", "4e", 0, 0, 0.2487], ["Ta", "8g", 0, 0.5, 0.1182], ["W", "2a", 0, 0, 0], ["Fe", "2b", 0, 0, 0.5]], "relaxed_in": "r²SCAN", "before_relaxation": {"source": "a guess, made by putting other elements into a known structure and scaling its cell", "space_group": "I4/mmm", "cell": {"a": 4.538, "c": 13.228}, "sites": [["Ta", "4e", 0, 0, 0.2495], ["Ta", "8g", 0, 0.5, 0.1184], ["W", "2a", 0, 0, 0], ["Fe", "2b", 0, 0, 0.5]]}}, "notes_on_the_results": {"notes": ["The magnetic order is undecided, since the lowest states are too close to rank with confidence."]}, "run_times": {"relaxation_and_ground_state": ["The learned potential PET-OMat, first guess at the structure, which DFT may not use (8 atoms): 7 s on 4 vCPUs (AMD EPYC).", "r²SCAN single point, 12 runs: from 9 s (8 atoms, 75 k-points, spin-polarised) to 49 s (8 atoms, 800 k-points, spin-polarised) on 4 vCPUs (AMD EPYC), summing to 3.8 min.", "r²SCAN single point, 6 runs (spin-polarised): from 12 s (16 atoms, 128 k-points, light settings) to 93 s (32 atoms, 128 k-points, light settings) on 16 vCPUs (AMD EPYC), summing to 3.4 min.", "r²SCAN relaxation, 4 runs (spin-polarised, 5 steps): from 11 s (8 atoms, 256 k-points) to 51 s (16 atoms, 400 k-points) on 16 vCPUs (AMD EPYC), summing to 1.7 min.", "r²SCAN single point with band energies (16 atoms, 400 k-points, bands at 166 k-points, spin-polarised): 61 s on 16 vCPUs (AMD EPYC).", "r²SCAN single point with density of states (16 atoms, 90 k-points, 720-point k-mesh for the density of states, spin-polarised): 30 s on 16 vCPUs (AMD EPYC).", "r²SCAN+SOC single point with density of states (16 atoms, 90 k-points, 720-point k-mesh for the density of states): 1.9 min on 16 vCPUs (AMD EPYC).", "Together these used 2.5 vCPU-hours."]}}